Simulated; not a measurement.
{"formula": "Rb4MgAs2", "space_group": "R-3m", "property": "spin–orbit splittings at the band edges", "method": {"name": "r²SCAN with spin–orbit coupling", "program": "dft", "known_error": "In our tests on 11 semiconductors with no atom heavier than tellurium, r²SCAN's split-off energies were typically 5% under the measured ones (in Carrier and Wei, arXiv:cond-mat/0403409), while its gaps are usually too narrow, and its spin splittings have had only one test against measurement (Sakano et al., arXiv:1205.3005)."}, "notes": ["The bands, and so the gap, were made self-consistent with spin–orbit coupling, with no atom moved.", "The crystal has an inversion, which with time reversal keeps every level twofold, so no band's spins are split.", "Coordinates of k are in the reciprocal axes of the conventional cell."], "caution": "The crystal's structure or ground state is in some doubt; see the notes after the results.", "values": {"r²SCAN_gap_without_the_coupling_eV": 0.66, "r²SCAN_gap_with_the_coupling_eV": 0.66, "valence_top_at": "zone-boundary point k = (0.5, 0, 0.5)", "conduction_bottom_at": "Γ", "valence_spin_splitting_meV": 0, "valence_spin_splitting_coefficient_α_eV_Å": 0, "conduction_spin_splitting_meV": 0, "conduction_spin_splitting_coefficient_α_eV_Å": 0}, "structure": {"cell": {"a": 6.062, "c": 28.176}, "sites": [["Rb", "6c", 0, 0, 0.2094], ["Rb", "6c", 0, 0, 0.394], ["Mg", "3a", 0, 0, 0], ["As", "6c", 0, 0, 0.0871]], "relaxed_in": "r²SCAN+rVV10", "starting_structure": "a calculated one from the Alexandria database"}, "ground_state": {"method": "r²SCAN+rVV10", "program": "dft", "energy_above_hull_meV_per_atom": 78, "magnetic_order": "none"}, "notes_on_the_results": {"notes": ["Without the coupling, neither edge is a threefold level that lies clear of the other bands, so no split-off energy is given.", "The remaining notes are on the crystal's structure and ground state.", "At its size, the gap in r²SCAN+rVV10 is typically 20 to 40% too narrow, by our tests, and can be under half the real one."]}, "run_times": {"this_property": ["r²SCAN single point, 2 runs (7 atoms): 6 s (32 k-points) and 16 s (196 k-points) on 4 vCPUs (Intel Xeon).", "r²SCAN single point with band energies, 2 runs (7 atoms, 108 k-points): 12 s (bands at 16 k-points) and 24 s (bands at 49 k-points) on 4 vCPUs (Intel Xeon).", "r²SCAN+SOC single point with band energies (7 atoms, 49 k-points, with a search for the band edges over many further k-points): 12 s on 16 vCPUs (Intel Xeon).", "Together these used 7.1 vCPU-minutes."]}}